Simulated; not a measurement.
{"formula": "Rh5Pd", "space_group": "Cmmm", "property": "Bader charges", "method": {"name": "r²SCAN, with Bader's analysis of the density", "program": "our DFT code", "known_error": "In our tests on over 100 crystals, our DFT code's and VASP's mean charges of an element differed by 0.01 e in the median, and by about 0.3 e at most, in perchlorates, where our DFT code's match a calculation with all the electrons."}, "notes": ["A Bader charge is not an oxidation state: in a salt it's usually smaller, and in an alloy it also counts how the atoms share the space.", "Our own script averages the atoms' charges, and gives any maximum of the density on a bond between two like atoms of a non-metal or metalloid to those atoms.", "Electrons between the atoms, as in an electride, count as an atom's unless the density has a maximum there."], "values": {"mean_charges_e": {"Rh": 0.02, "Pd": -0.09}, "mean_basin_volumes_Å3": {"Rh": 13.9, "Pd": 14.0}}, "structure": {"cell": {"a": 3.814, "b": 11.47, "c": 3.817}, "sites": [["Rh", "2a", 0, 0, 0], ["Rh", "4i", 0, 0.3314, 0], ["Rh", "4j", 0, 0.1704, 0.5], ["Pd", "2c", 0.5, 0, 0.5]], "relaxed_in": "r²SCAN", "starting_structure": "a calculated one from the Alexandria database"}, "ground_state": {"method": "r²SCAN", "program": "our DFT code", "energy_above_hull_meV_per_atom": 57, "magnetic_order": "none"}, "run_times": {"this_property": ["Our DFT code, r²SCAN single point with Bader charges (6 atoms, 972 k-points): 17 s on 4 vCPUs (AMD EPYC)."]}}